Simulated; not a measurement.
{"formula": "YHf2Ir2", "space_group": "I4/mmm", "property": "relaxed structure and formation energy", "method": {"name": "r²SCAN", "program": "dft", "known_error": "On alloys and other crystals with few anions or none in our tests, it missed measured formation enthalpies by 0.05 eV per atom and volumes by 1.5% on average. Its competing phases and elements may have used any of our builds. Put on one zero, their energies agreed within 0.13 meV per atom in nine of ten, but about one magnetic run in fifty ended in another state."}, "notes": ["A learned potential took the relaxation's first steps, and DFT finished it. No distortion of lower symmetry was looked for, except any that an order of spins or orbitals brings, so the crystal may be unstable against one.", "The values with spin–orbit coupling rest on a further run, with no atom moved. All the others leave it out.", "The hull is built from a list of measured and predicted phases of these elements, in the same method. Most of those were relaxed by a learned potential and then loosely by DFT, which in a few left the potential's cell as it was.", "In our tests the cohesive energies of 22 transition metals missed by 0.4 eV per atom on average, and a compound carries its elements' errors in proportion.", "The states at the Fermi level are averaged over about 0.1 eV.", "The formation energy is relative to hcp Y (ferromagnetic in r²SCAN, unlike the real metal; the moments lower that metal by about 40 meV per Y atom), hcp Hf and fcc Ir.", "Our list of phases has no other structure of this formula, so none was compared."], "values": {"formation_energy_eV_per_atom": -0.893, "energy_above_hull_meV_per_atom": 38, "cohesive_energy_eV_per_atom": 7.11, "band_gap_eV": 0.0, "states_at_fermi_level_per_eV_per_atom": 0.74, "unenhanced_sommerfeld_coefficient_mJ_per_K2_per_mol_of_atoms": 1.75, "density_g_per_cm3": 12.73, "volume_Å3_per_atom": 21.65, "magnetic_order": "none", "formation_energy_with_spin_orbit_eV_per_atom": -0.903, "band_gap_with_spin_orbit_eV": 0.0, "states_at_fermi_level_with_spin_orbit_per_eV_per_atom": 0.77, "dimensions_of_bonding": 3, "is_polar": false, "nearest_neighbours_Å": {"Ir–Ir": 2.53, "Hf–Ir": 2.67, "Y–Ir": 3.39}, "neighbours": {"Y": "8 Ir at 3.39 Å and 8 Hf at 3.53 Å", "Hf": "4 Ir at 2.67 Å, 4 Hf at 3.15 Å and 4 Y at 3.53 Å [distorted cuboctahedron]", "Ir": "1 Ir at 2.53 Å, 4 Hf at 2.67 Å and 4 Y at 3.39 Å"}, "lowest_mixture_of_other_formulas": [{"formula": "YHfIr", "space_group": "Pnma", "share_of_atoms": 0.6, "formation_energy_eV_per_atom": -0.851, "structure_is_by_analogy": true}, {"formula": "HfIr", "space_group": "Cmcm", "share_of_atoms": 0.4, "formation_energy_eV_per_atom": -1.053, "structure_is_by_analogy": true}], "energy_above_that_mixture_meV_per_atom": 38}, "structure": {"cell": {"a": 4.448, "c": 10.943}, "sites": [["Y", "2a", 0, 0, 0], ["Hf", "4d", 0, 0.5, 0.25], ["Ir", "4e", 0, 0, 0.3845]], "relaxed_in": "r²SCAN", "before_relaxation": {"source": "a calculated one from the Alexandria database", "space_group": "I4/mmm", "cell": {"a": 4.455, "c": 11.018}, "sites": [["Y", "2a", 0, 0, 0], ["Hf", "4d", 0, 0.5, 0.25], ["Ir", "4e", 0, 0, 0.3837]]}}, "notes_on_the_results": {"notes": ["The relaxed crystal is itself among the listed phases, one from Alexandria.", "No lower state came from starting with parallel or opposed spins. The first, coarse run had moments, which died in the relaxation."]}, "run_times": {"relaxation_and_ground_state": ["The learned potential PET-MAD, first guess at the structure, which DFT may not use (5 atoms): 12 s on 4 vCPUs (AMD EPYC).", "r²SCAN single point, 13 runs: from 7 s (5 atoms, 288 k-points, spin-polarised, light settings) to 30 s (10 atoms, 144 k-points, spin-polarised, light settings) on 4 vCPUs (AMD EPYC), summing to 3.1 min.", "r²SCAN single point (10 atoms, 144 k-points, spin-polarised, light settings): 12 s on 16 vCPUs (AMD EPYC).", "r²SCAN relaxation, 2 runs (5 atoms, 400 k-points, spin-polarised, 5 steps): 9 to 12 s each on 16 vCPUs (AMD EPYC).", "r²SCAN single point with band energies (5 atoms, 400 k-points, bands at 184 k-points): 12 s on 4 vCPUs (AMD EPYC).", "r²SCAN single point with density of states (5 atoms, 243 k-points, 1,944-point k-mesh for the density of states): 14 s on 4 vCPUs (AMD EPYC).", "r²SCAN+SOC single point with density of states (5 atoms, 243 k-points, 1,944-point k-mesh for the density of states): 13 s on 16 vCPUs (AMD EPYC).", "Together these used 27 vCPU-minutes."]}}